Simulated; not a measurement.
{"formula": "Np3CmO8", "space_group": "P-1", "property": "Mössbauer parameters", "of": {"nucleus": "237Np"}, "method": {"name": "r²SCAN", "program": "dft", "known_error": "In our tests its isomer shifts missed 6 measured ones by 6 mm/s on average, of a range of 92."}, "notes": ["The parameters are for atoms at rest. They are calculated with harder PAW data than usual. Velocities are for the γ ray of 59.54 keV. They are calculated without the U, on the structure and in the magnetic order that r²SCAN+U gave. The coupling is eQVzz, for the ground level's tabulated quadrupole moment Q of +3886 mb (Stone, IAEA, INDC(NDS)-0833, 2021). A site's number counts its element's sites in the structure's order.", "The isomer shift is against NpAl₂, from the density at the nucleus by a straight line that is fitted to the measured shifts of 6 sites. So few sites, of which only one is in a metal, make the known error itself unsure. The one of Np(VI) was missed by 16 mm/s when it was left out of the fit. We haven't compared this nucleus's calculated couplings with measured ones.", "Spin–orbit coupling is left out, which can move the gradients at and beside Np and Cm. In our tests it moved some heavy elements' by next to nothing, and Bi's in Bi₂Se₃ by over half.", "The gradients are those of the magnetic state, whose order, uneven filling of the orbitals or slight distortion can give a site a gradient or an asymmetry that the structure's symmetry forbids.", "The remaining notes are on the crystal's structure and ground state.", "Nearly all the compounds of Cm from which the hull is built are copies of like elements' compounds, so a missing competing phase is likelier than usual.", "The ground state's moments on neptunium are the spins alone, without the orbital moments that spin–orbit coupling brings. The real moments on neptunium, and their order, may be quite different, or they may vanish.", "The ground state's two gaps alone don't show whether spin–orbit coupling has inverted the bands.", "With spin–orbit coupling a gap in r²SCAN+U is usually too narrow, unless the bands are inverted, so it needn't be nearer the real one than the gap without.", "r²SCAN+U can choose the wrong magnetic order, or give one to a crystal that really has none.", "With a U, an order of the f orbitals can distort a crystal far more than it really does."], "caution": "The crystal's structure or ground state is in some doubt; see the notes after the results.", "values": {"sites": {"Np1": {"isomer_shift_mm_per_s": -6, "quadrupole_coupling_mm_per_s": null}, "Np2": {"isomer_shift_mm_per_s": -4, "quadrupole_coupling_mm_per_s": null}, "Np3": {"isomer_shift_mm_per_s": -6, "quadrupole_coupling_mm_per_s": null}, "Np4": {"isomer_shift_mm_per_s": -27, "quadrupole_coupling_mm_per_s": null}}, "mean_isomer_shift_mm_per_s": -12}, "structure": {"cell": {"a": 3.864, "b": 6.771, "c": 12.53, "alpha": 100.96, "beta": 90.44, "gamma": 90.95}, "sites": [["Np", "1a", 0, 0, 0], ["Np", "1e", 0.5, 0.5, 0], ["Np", "2i", 0.0011, 0.2486, 0.7497], ["Np", "2i", 0.4949, 0.7508, 0.7506], ["Cm", "1f", 0.5, 0, 0.5], ["Cm", "1g", 0, 0.5, 0.5], ["O", "2i", 0.002, 0.8033, 0.4291], ["O", "2i", 0.0077, 0.3074, 0.943], ["O", "2i", 0.0158, 0.0671, 0.1872], ["O", "2i", 0.0173, 0.5742, 0.7021], ["O", "2i", 0.4866, 0.8158, 0.9319], ["O", "2i", 0.4878, 0.5573, 0.1843], ["O", "2i", 0.4888, 0.0614, 0.7007], ["O", "2i", 0.4887, 0.3095, 0.4212]], "relaxed_in": "r²SCAN+U (U = 1 eV on Np)", "starting_structure": "a guess, made by putting other elements into another crystal's structure, with its cell estimated from like compounds, by learned potentials and a fit to DFT's volumes"}, "ground_state": {"method": "r²SCAN+U", "program": "dft", "energy_above_hull_meV_per_atom": 15, "magnetic_order": "ferromagnetic"}, "notes_on_the_results": {"notes": ["At Np1 the calculation gives a quadrupole coupling eQVzz of −15.44 mm/s, from Vzz = −7.89 towards a neighbouring O and η = 0.95, with Vzz in 10²¹ V/m².", "At Np2 the calculation gives a quadrupole coupling eQVzz of +35.93 mm/s, from Vzz = +18.4 at 88° to its shortest bond (to O) and η = 0.88, with Vzz in 10²¹ V/m².", "At Np3 the calculation gives a quadrupole coupling eQVzz of −11.23 mm/s, from Vzz = −5.74 at 39° to its shortest bond (to O) and η = 0.65, with Vzz in 10²¹ V/m².", "At Np4 the calculation gives a quadrupole coupling eQVzz of +26.41 mm/s, from Vzz = +13.5 at 88° to its shortest bond (to O) and η = 0.05, with Vzz in 10²¹ V/m².", "No quadrupole coupling is given as a value, since the f shell may be partly filled, and this calculation can't be relied on for which of its orbitals are filled.", "No hyperfine field is given, since at Np it usually comes mostly from the 5f electrons' orbital moment, which needs spin–orbit coupling.", "The remaining notes are on the crystal's structure and ground state.", "The crystal's relaxation began in space group R-3m with 12 atoms in the primitive cell, and didn't keep that symmetry.", "The electrons with a U may settle in several states, and this is the lowest that a search found in this cell."]}, "run_times": {"this_property": ["r²SCAN single point, 2 runs (24 atoms, spin-polarised): 85 s (30 k-points) and 2.1 min (140 k-points) on 16 vCPUs.", "r²SCAN single point with electric field gradients (24 atoms, 140 k-points, spin-polarised, 800 eV cutoff): 5.1 min on 16 vCPUs (AMD EPYC).", "Together these used 2.3 vCPU-hours."]}}